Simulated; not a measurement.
{"film": "amorphous Ga₂O₃", "atoms_in_a_cell": {"Ga": 72, "O": 108}, "method": "Plane-wave PAW calculations in our DFT code, on periodic amorphous cells of about 72 metal atoms, which a learned potential quenched and r²SCAN relaxed. The other methods are single points there, and the nuclei are at rest. DD-PBE0 has 1/ε∞ of exact exchange, and HISS is a double range-separated hybrid. DD-RSH-CAM has Thomas and Fermi's range here, counting the d shells, which isn't fitted to ε(q) as the published method's is. In the gaps that share is 0.307 and that range 1.3 Å⁻¹, while for ε∞ DD-PBE0's share is 1.11 over r²SCAN's ε∞ of the cell. The structures are from the one k-point (¼, ¼, ¼), and the levels and masses from a 2×2×2 mesh that includes Γ. Permittivities are by perturbation theory, with the field on a shifted 2×2×2 mesh. The middle of the smooth cutoff is at 540 eV, or 510 in the hybrids and 570 in TASK, and the ageing's trials were at 330.", "film's_making": "The film is modelled by 8 cubic, periodic and stoichiometric cells of 180 atoms, with no surface and no hydrogen of their own. A learned potential cooled each from a melt, at 10 K/ps from 1,900 to 700 K, at no pressure. r²SCAN relaxed the cells to zero pressure, though a cube keeps a shear stress of about 1 GPa, and aged them: it put a vacancy (neutral, and +2) or a proton at each O, or a hydride beside each metal atom, relaxed, undid that and relaxed again, and kept any form that was over 0.04 eV lower with no O–O or metal–metal bond. A wider search can still find lower ones. A sputtered or ALD film isn't made so, and its structure may differ.", "definitions": "The gap is from the highest filled level to the lowest empty one. The former is a localised tail state, so it isn't a Tauc gap. An edge's zero is the electrostatic potential within 0.5 Å of the O nuclei, less the free atom's, as a mean. It depends on the PAW datasets, so only changes between films in one method mean anything. Those aren't band offsets, since the zero moves with O's neighbours, as a core level does. The mass is the mean of three at the conduction band's minimum, with no carriers. The ions' part is harmonic and at fixed strain, and one soft mode can raise it greatly, so a film's is its cells' median. A metal atom is bonded to each O within 2.65 Å for In, 2.4 for Ga and 2.5 for Zn. The number of atoms that a state is spread over is the inverse of the sum of their shares' squares. Bragg strength is the mean of the three largest |⟨exp(ik·r)⟩|², and crystal-like atoms are counted by Steinhardt's q₆, each for the more ordered of the cations and the anions. A cell that passed 0.35 or 25% was dropped.", "known_errors": "In one cell of InGaZnO₄, Γ alone gave gaps within 0.05 eV (1.1%) of this mesh's in r²SCAN, TASK, HSE06, PBE0, DD-RSH-CAM and G₀W₀, and finer meshes raised r²SCAN's ε∞ by 0.4%. G₀W₀'s gap there, at Γ, was 21% wider from HSE06 than from r²SCAN. Before any ageing, eight cells of InGaZnO₄ that were three times as large had mean gaps at Γ 11 ± 4% narrower in r²SCAN and 7 ± 2% in HSE06 than eight of this size (with standard errors). So the gap isn't converged in size, probably since a larger cell holds a deeper tail state. In r²SCAN those cells were 1.3 ± 0.8% denser, and their mean bonds 0.1 to 0.2% longer. For ten cells drawn at random across the films, r²SCAN in VASP (at 600 eV, with its own PAW datasets) gave gaps at Γ 1.2 to 2.7% narrower than our DFT code's, and pressures of 0.8 to 1.1 GPa, which our DFT code's stiffnesses turn into 0.8 to 1.2% more volume. With harder datasets, at 750 eV and Γ alone, one of them had −0.6 GPa.", "lab_check": "Against measured films, r²SCAN's densities of InGaZnO₄, In₂O₃ and Ga₂O₃ were 2.3% off and the peaks of six bond lengths 0.9% (root mean squares), within our bars of 5 and 2%. Ten measured gaps, of eight compositions from In:Ga:Zn 1:0:1 to Ga₂O₃, were compared with the nearest of ours. On average HSE06's were 21% too narrow, which misses our bar of 15%, r²SCAN's 56%, TASK's 25% and those of G₀W₀ on r²SCAN 6%, while HISS's were 8% too wide, DD-PBE0's 9% and DD-RSH-CAM's 34%. A measured gap is an extrapolated onset, which leaves out the tail states that set these. HSE06's changes with composition were off by 18% of the measured changes (0.14 eV), within our bar of 50%. With no bar set, for InGaZnO₄ and Ga₂O₃ the root of DD-PBE0's ε∞ was 3 to 5% under the refractive index at 620 to 980 nm, and that ε∞ with the ions' part was 1 and 10% over the static permittivity. The masses and edges weren't checked.", "network_in_r²SCAN": {"percent_of_atoms_by_their_number_of_bonds": {"Ga": {"4": 47, "5": 46, "6": 7}, "O": {"2": 2, "3": 89, "4": 9, "5": 0}}, "bonds'_quartiles_Å": {"Ga–O": [1.852, 1.89, 1.946]}, "percent_of_linked_polyhedra_that_share": {"a corner": 85, "an edge": 15, "a face": 0}, "radius_of_a_cell's_widest_void_to_the_nuclei_Å": 2.6, "Bragg_strength": 0.16, "percent_of_crystal-like_atoms": 2, "mean_Bader_charges_e": {"Ga": 1.98, "O": -1.32}}, "edge_states_in_HSE06": {"highest_filled": {"atoms_that_it_is_spread_over": 5, "percent_on": {"Ga": 5, "O": 95}}, "lowest_empty": {"atoms_that_it_is_spread_over": 165, "percent_on": {"Ga": 46, "O": 54}}}, "warnings_on_these_values": ["permittivities: soft_polar_mode (in 7 of 8 cells)"], "values": {"gap, in eV": {"mean": {"r²SCAN": 2.41, "TASK": 3.61, "HSE06": 3.57, "HISS": 4.62, "DD-PBE0": 4.87, "DD-RSH-CAM": 5.63, "G₀W₀ on r²SCAN": 4.28}, "standard_deviation_over_cells": {"r²SCAN": 0.1, "TASK": 0.12, "HSE06": 0.11, "HISS": 0.11, "DD-PBE0": 0.11, "DD-RSH-CAM": 0.12, "G₀W₀ on r²SCAN": 0.14}}, "valence edge against a reference at the O atoms, in eV": {"mean": {"r²SCAN": -10.23, "TASK": -10.78, "HSE06": -11.03, "HISS": -12.1, "DD-PBE0": -11.87, "DD-RSH-CAM": -12.6}, "standard_deviation_over_cells": {"r²SCAN": 0.09, "TASK": 0.1, "HSE06": 0.1, "HISS": 0.1, "DD-PBE0": 0.1, "DD-RSH-CAM": 0.11}}, "conduction edge against a reference at the O atoms, in eV": {"mean": {"r²SCAN": -7.83, "TASK": -7.17, "HSE06": -7.47, "HISS": -7.48, "DD-PBE0": -7.0, "DD-RSH-CAM": -6.98}, "standard_deviation_over_cells": {"r²SCAN": 0.03, "TASK": 0.05, "HSE06": 0.04, "HISS": 0.03, "DD-PBE0": 0.04, "DD-RSH-CAM": 0.04}}, "electron's effective mass, in m₀": {"mean": {"r²SCAN": 0.284, "TASK": 0.334, "HSE06": 0.298}, "standard_deviation_over_cells": {"r²SCAN": 0.005, "TASK": 0.005, "HSE06": 0.005}}, "optical permittivity ε∞": {"mean": {"r²SCAN": 3.55, "DD-PBE0": 3.26}, "standard_deviation_over_cells": {"r²SCAN": 0.05, "DD-PBE0": 0.05}}, "ions' part of the static permittivity": {"median": {"r²SCAN": 7.9}, "standard_deviation_over_cells": {"r²SCAN": 0.7}}, "density, in g/cm³": {"mean": {"r²SCAN": 5.26}, "standard_deviation_over_cells": {"r²SCAN": 0.09}}, "mean Ga–O bond, in Å": {"mean": {"r²SCAN": 1.913}, "standard_deviation_over_cells": {"r²SCAN": 0.005}}, "mean number of bonds of Ga": {"mean": {"r²SCAN": 4.6}, "standard_deviation_over_cells": {"r²SCAN": 0.05}}, "mean number of bonds of O": {"mean": {"r²SCAN": 3.07}, "standard_deviation_over_cells": {"r²SCAN": 0.04}}}, "ageing_in_r²SCAN": {"trials": 3168, "of_which_lowered_the_cell": 0, "lower_forms_taken": 0, "each_cell's_fall_in_energy_eV": [0.0, 0.0, 0.0, 0.0, 0.0, 0.0, 0.0, 0.0], "like_trials_afterwards_at_random_sites": 192, "falls_of_over_0.04_eV_in_those": []}, "note_on_the_runs": "A run of the ageing, or of its test, holds dozens to hundreds of relaxations, of which only the longest gives the steps and atoms below. A figure in a warning there is one run's.", "run_times": ["anneals by molecular dynamics, and relaxations with a learned potential, and not DFT, 7 runs (180 atoms): 141 to 1,113 s each on one shared H100.", "r²SCAN relaxation of the atoms and the volume, in our DFT code, 8 runs (180 atoms): 7 to 14 s each on one H200.", "r²SCAN relaxations that age the cell, in our DFT code, 14 runs (179 to 181 atoms): 55 to 1,218 s each on one H200.", "permittivities by perturbation theory, in r²SCAN and then DD-PBE0, in our DFT code, 8 runs (180 atoms): 164 to 191 s each on one H200.", "single points in r²SCAN, TASK, HSE06, HISS, DD-PBE0, DD-RSH-CAM, with the search for lower states, in our DFT code, 8 runs (180 atoms): 187 to 219 s each on one H200.", "G₀W₀ on r²SCAN, in our DFT code, 8 runs (180 atoms): 34 to 49 s each on one H200.", "effective masses by perturbation theory, in r²SCAN, TASK and HSE06, in our DFT code, 8 runs (180 atoms): 20 to 28 s each on one H200.", "r²SCAN relaxations that test the cell's ageing, in our DFT code, 8 runs (179 atoms): 76 to 92 s each on one H200."]}